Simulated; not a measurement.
{"formula": "Co10GaB3", "space_group": "Fm-3m", "property": "magnetic ground state among collinear orders", "method": {"name": "r²SCAN", "program": "dft", "known_error": "On metals of V to Ni other than oxides and halides in our tests, it told rightly whether a magnet has a net moment or is an antiferromagnet in 82 of 96, made strong magnets' net moments 14% too large on average, and gave moments to 13 of 22 that have no magnetic order. Its competing phases and elements may have used any of our builds. Put on one zero, their energies agreed within 0.13 meV per atom in nine of ten, but about one magnetic run in fifty ended in another state."}, "notes": ["The moments are spins alone, and a site's is that within a sphere whose radius is about 0.4 of its atom's shortest bond.", "A label such as Co1 counts that element's sites, in the structure's order.", "Moments that are too large can reverse the polarisation's sign, as they do in iron.", "r²SCAN puts the magnetic metals Cr, Fe and Co too low in energy beside many of their compounds, so one that has been made can seem unstable, most of all where that element is among its competing phases.", "In our tests r²SCAN made most magnetic metals' net moments too large, a few by over half. A weak moment can be several times too large, and even a large one may not be real."], "caution": "Some of these results are doubtful; see the notes after them.", "structure": {"cell": {"a": 10.356}, "sites": [["Co", "32f", 0.3816, 0.3816, 0.3816], ["Co", "48h", 0, 0.1676, 0.1676], ["Ga", "8c", 0.25, 0.25, 0.25], ["B", "24e", 0.2812, 0, 0]], "relaxed_in": "r²SCAN", "starting_structure": "a calculated one from the Alexandria database"}, "values": {"magnetic_order": "ferromagnetic", "kind_of_order_is_decided_in_this_method": true, "net_moment_μB_per_formula_unit": 12.67, "magnetisation_T": 1.06, "site_moments_μB": {"Co1": 0.82, "Co2": 1.74, "Ga": -0.04, "B": -0.1}, "spin_polarisation_at_fermi_level_percent": -68, "list_of_orders": [{"order": "parallel spins", "energy_meV_per_magnetic_atom": 0}, {"order": "spins opposed in 2/3 of the Co2–Co2 pairs at 2.42 Å, none of the Co1–Co1 pairs at 2.45 Å and none of the Co2–Co2 pairs at 2.45 Å", "energy_meV_per_magnetic_atom": 69}, {"order": "spins opposed in none of the Co2–Co2 pairs at 2.42 Å, half of the Co1–Co1 pairs at 2.45 Å and half of the Co2–Co2 pairs at 2.45 Å", "energy_meV_per_magnetic_atom": 77}, {"order": "spins opposed in all of the Co2–Co2 pairs at 2.42 Å, 1/3 of the Co1–Co1 pairs at 2.45 Å and 1/3 of the Co2–Co2 pairs at 2.45 Å (0.2 to 1.6 μB on Co)", "energy_meV_per_magnetic_atom": 137}]}, "ground_state": {"method": "r²SCAN", "program": "dft", "energy_above_hull_meV_per_atom": 64}, "notes_on_the_results": {"notes": ["By their coarse meshes of k-points, the list's energies can be several meV off.", "The polarisation is averaged over about 0.1 eV, and is negative since it favours the minority spin.", "This is the lowest state found from ten collinear starts. The list's distances and energies, per Co, are from rougher runs with fewer k-points, on the structure relaxed from parallel spins. With the two compared states relaxed and with the full k-points, the best other state lies 62 meV per Co higher. The list leaves out further states, from +152 up."]}}